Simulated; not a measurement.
{"formula": "ErPO4", "space_group": "I4_1/amd", "property": "the electronic and static permittivities, Born charges and optical vibrations at Γ", "method": {"name": "the dielectric response, starting from the crystal as relaxed in LDA", "program": "our DFT code", "run_in": "LDA", "as_run": ["Our DFT code calculated the response to a field and the vibrations at Γ by perturbation theory in LDA, for the relaxed crystal."], "by_quantity": ["birefringence: LDA, of the electrons alone, at long wavelengths; in size", "refractive index: LDA, of the electrons alone, at long wavelengths"], "in_general": "Perturbation theory gives the electronic permittivity and, except in most magnets, the Born charges. Where it can't take the ground state's functional, another stands in. Harmonic vibrations give the ions' part. Against measurements, r²SCAN's electronic permittivity was typically 5% off (HSE06's 2%), at worst 31% high or 66% low, and the top frequency 3%. Across 120 crystals, r²SCAN's static permittivity was typically 4% off below 20, and 21% above. Our DFT code gives the electrons' response and force constants. A repeat uses VASP. Our own scripts take slopes where runs give only forces or Berry phases, impose symmetry and sum rules, find the modes, and apply Gonze and Lee's formulas.", "caveats": ["Our PAW files hold the 4f electrons of Er in the core, as those of a trivalent ion, so its 4f moments and levels are left out unless a method treats that shell by name."]}, "notes": ["Our DFT code calculated the response to a field and the vibrations at Γ by perturbation theory in LDA, for the relaxed crystal."], "structure": {"origin_choice": 2, "cell": {"a": 6.749, "c": 5.909}, "sites": [["Er", "4a", 0, 0.75, 0.125], ["P", "4b", 0, 0.25, 0.375], ["O", "16h", 0, 0.0726, 0.212]], "relaxed_in": "LDA", "starting_structure": "a measured one from the Crystallography Open Database"}, "values": {"electronic_permittivity": 3.36, "static_permittivity": 8.5, "refractive_index": 1.833, "birefringence": 0.099, "lowest_optical_vibration_at_Γ_in_cm⁻¹": 108, "highest_vibration_at_Γ_without_the_longitudinal_shift_in_cm⁻¹": 1072, "highest_vibration_at_Γ_with_the_longitudinal_shift_in_cm⁻¹": 1194}, "notes_on_the_results": {"notes": ["Electronic permittivity ε∞, with the ions held: 3.24 in the plane of a and b and 3.60 along c, with a mean of 3.36. Well below the gap and above the vibrations, the mean gives a refractive index of 1.833, and the birefringence is 0.099, with the higher index for a field along c.", "Born charges in e, as means over directions: Er +3.92, P +3.77 (principal values +3.43, +3.43 and +4.46), O −1.92 (principal values −2.93, −1.81 and −1.03).", "Static permittivity, with the ions free and the cell held: 8.03 in the plane of a and b and 9.31 along c, with a mean of 8.46. Of the 5.10 that the ions add to the mean, 2.24 comes from the vibration at 212 cm⁻¹ (kinetic energy 52% O, 33% Er and 15% P), 1.49 from that at 279 cm⁻¹ (55% O, 35% Er and 10% P) and 0.56 from that at 996 cm⁻¹ (60% O and 40% P). The polar vibrations' mean frequency, weighted by what each adds and taken over inverse squares, is 265 cm⁻¹.", "Optical vibrations at Γ, without the longitudinal shift, run from 108 to 1072 cm⁻¹, and number 33. The lowest one's kinetic energy is 100% O, and the highest one's 61% O and 39% P. With the field that a long polar wave brings, the highest frequency in any direction is 1194 cm⁻¹, and that vibration's kinetic energy is 54% O and 46% P."]}, "run_times": {"this_calculation": ["Our DFT code, LDA DFPT Γ-point phonons, permittivity and Born charges with their ground state (12 atoms, 4×4×4 k-mesh): 89 s on 4 vCPUs (Intel Xeon)."]}}